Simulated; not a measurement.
{"material": "Re(0001) on TiO₂(101) (rutile structure)", "family": "metal films on oxides and halides", "design": {"metal": "Re(0001)", "substrate": "TiO2(101)"}, "interface": "Re(0001) on TiO₂(101) (rutile structure)", "metal_structure": "hcp", "model": "A clean film on a clean face, at 0 K. It is strained to a common cell with at least six of its atoms to a layer, and never to a smaller one or a multiple of that, even where the two lattices match, so it usually meets the face at many different sites. The work of adhesion is the work to part them, or twice the metal's surface energy if that is less. The contact angle follows from it by the Young–Dupré equation.", "method": "r²SCAN+rVV10 with PAW at 450 eV, in the DFT code. The learned potential PET-MAD searched for the face's reconstruction and the film's placing, and DFT relaxed the lowest that it found, with the ceramic's lower half held and the film's outer layers rigid. There is no dipole correction. Each material's crystal and surface energy, and an insulator's band edges, were calculated once beforehand, and aren't among this design's timed runs.", "check_against_measurements": {"summary": "The work of adhesion was compared with published wetting, mostly read at second hand (Harding 1970, Ogino 1973, Li 1992, Gladkikh 2015, and others). Nearly all is of liquid drops, whose works were divided by 0.78, the median ratio of the liquids' measured tensions to the calculated surface energies. On 46 pairs, changes were 0.73 J/m² off, against 0.84 for predicting none, but changes of substrate alone were no better than predicting none, and Fe, Co and Ni on silica came out about 1 J/m² too low. So the least change is supported only for a change of metal. A single contact angle, fitted to all pairs, does better, at 0.60. Pairs that reacted in the laboratory were left out, though some are allowed here, such as Ti on MgO. The angle was not scored, and the height and the barrier are unchecked. Three pairs that were found later, on Y₂O₃ and BaTiO₃, were missed by 0.4 to 0.6 J/m², and leave those figures nearly as they are. Only 16 of the listed crystals were compared, so the rest are unchecked, as are films of Sb, Bi and compounds.", "properties": {"work of adhesion": {"bar": "missed, with an error in a change of 0.73 J/m² where at most 0.45 was allowed, and 73% of signs right where 80% were needed", "least_change_taken_as_resolved": "0.8 J/m²"}}, "failed": {"a work of adhesion's change between two substrates": "an error in a change of 0.68 J/m², against a bar of 0.45 and 0.60 for predicting no change"}}, "warnings": ["A barrier below about 1 eV may be no barrier at all, since r²SCAN's Fermi level stops near its own conduction edge, which lies up to 0.8 eV below HSE06's.", "There is no Hubbard U, and no spin unless the metal is a magnet, so electrons that pass to the oxide's cations are poorly described."], "work_of_adhesion_J_per_m2": 1.69, "work_to_part_J_per_m2": 1.69, "work_to_part_before_sides_relax_J_per_m2": 3.5, "work_to_part_by_PET_MAD_J_per_m2": 1.61, "contact_angle_degrees": 118, "metal_surface_energy_J_per_m2": 3.21, "ceramic_surface_energy_mean_of_both_faces_J_per_m2": 1.44, "first_layer_above_highest_ceramic_atom_angstrom": 1.35, "first_layer_to_nearest_ceramic_atom": {"Re–O": {"least_angstrom": 2.05, "mean_angstrom": 2.27}, "Re–Ti": {"least_angstrom": 2.82, "mean_angstrom": 2.93}}, "area_angstrom2": 99.9, "film_principal_strains": [0.0386, -0.0222], "angle_as_laid_between_film_shortest_in_plane_bond_and_face_shortest_repeat_degrees": 7.5, "k_mesh": [4, 2, 1], "electron_barrier_with_HSE06_edges_eV": 0.6, "ceramic_HSE06_gap_on_its_mesh_eV": 3.39, "barrier_range_over_the_middle_atoms_eV": 0.84, "barrier_definition": "The bulk's HSE06 conduction edge, lined up on the electrostatic potential at the slab's middle atoms, less the slab's r²SCAN+rVV10 Fermi level. The range is the span of those atoms' line-ups. That span is between single sites of a thin, relaxed slab, and isn't the mean's error. In 101 test designs the innermost atoms alone moved the mean by at most about 0.25 eV.", "bulk_HSE06_and_r2SCAN_edges_seconds_on_16_CPUs": 7, "structure_relaxed_by_PET_MAD": {"cell_angstrom": [[-5.452, 4.583, 0.0], [-10.903, -9.167, 0.0], [0.0, 0.0, 28.406]], "elements": ["O", "O", "O", "O", "O", "O", "O", "O", "Ti", "Ti", "Ti", "Ti", "Ti", "Ti", "Ti", "Ti", "O", "O", "O", "O", "O", "O", "O", "O", "O", "O", "O", "O", "O", "O", "O", "O", "Ti", "Ti", "Ti", "Ti", "Ti", "Ti", "Ti", "Ti", "O", "O", "O", "O", "O", "O", "O", "O", "O", "O", "O", "O", "O", "O", "O", "O", "Ti", "Ti", "Ti", "Ti", "Ti", "Ti", "Ti", "Ti", "O", "O", "O", "O", "O", "O", "O", "O", "O", "O", "O", "O", "O", "O", "O", "O", "Ti", "Ti", "Ti", "Ti", "Ti", "Ti", "Ti", "Ti", "O", "O", "O", "O", "O", "O", "O", "O", "Re", "Re", "Re", "Re", "Re", "Re", "Re", "Re", "Re", "Re", "Re", "Re", "Re", "Re", "Re", "Re", "Re", "Re", "Re", "Re", "Re", "Re", "Re", "Re", "Re", "Re", "Re", "Re", "Re", "Re", "Re", "Re", "Re", "Re", "Re", "Re", "Re", "Re", "Re", "Re", "Re", "Re", "Re", "Re", "Re", "Re", "Re", "Re", "Re", "Re", "Re", "Re", "Re", "Re", "Re", "Re", "Re", "Re", "Re", "Re"], "positions_angstrom": [[-9.826, -1.323, 5.5], [-9.826, -5.907, 5.5], [-4.374, 3.26, 5.5], [-4.374, -1.323, 5.5], [-7.1, -0.968, 5.5], [-7.1, -5.552, 5.5], [-12.551, -5.552, 5.5], [-1.648, -0.968, 5.5], [-8.551, -4.825, 6.308], [-14.002, -4.825, 6.308], [-3.099, -0.242, 6.308], [-8.551, -0.242, 6.308], [-5.825, -2.05, 6.308], [-11.277, -2.05, 6.308], [-11.277, -6.633, 6.308], [-5.825, 2.534, 6.308], [-7.477, -3.198, 6.947], [-12.928, -3.198, 6.947], [-2.025, 1.386, 6.947], [-7.477, 1.386, 6.947], [-10.203, -3.677, 6.947], [-10.203, -8.261, 6.947], [-4.751, 0.906, 6.947], [-4.751, -3.677, 6.947], [-5.959, -1.374, 7.987], [-11.411, -1.374, 7.987], [-11.411, -5.957, 7.987], [-5.959, 3.21, 7.987], [-8.685, -0.918, 7.987], [-8.685, -5.501, 7.987], [-14.137, -5.501, 7.987], [-3.234, -0.918, 7.987], [-10.287, -4.426, 8.648], [-15.739, -4.426, 8.648], [-4.836, 0.157, 8.648], [-10.287, 0.157, 8.648], [-7.561, -2.449, 8.649], [-13.013, -2.449, 8.649], [-13.013, -7.032, 8.649], [-7.561, 2.135, 8.649], [-9.074, -3.189, 9.462], [-14.526, -3.189, 9.462], [-3.622, 1.395, 9.462], [-9.074, 1.395, 9.462], [-6.348, -3.686, 9.462], [-11.8, -3.686, 9.462], [-11.8, -8.27, 9.462], [-6.348, 0.897, 9.462], [-7.56, -1.4, 10.481], [-7.54, -6.02, 10.462], [-12.994, -5.994, 10.449], [-2.129, -1.382, 10.456], [-10.26, -0.877, 10.459], [-10.254, -5.495, 10.47], [-4.851, 3.7, 10.482], [-4.852, -0.854, 10.463], [-6.31, -4.574, 11.278], [-11.685, -4.569, 11.219], [-1.004, -0.109, 11.147], [-6.426, -0.102, 11.195], [-9.163, -2.252, 11.186], [-9.006, -6.811, 11.166], [-3.571, 2.413, 11.156], [-3.739, -2.261, 11.235], [-10.652, -3.194, 11.934], [-10.643, -7.852, 12.024], [-5.204, 1.393, 12.014], [-5.258, -3.108, 11.963], [-7.932, -3.72, 11.968], [-13.372, -3.75, 11.946], [-2.484, 0.965, 12.025], [-7.939, 0.995, 12.047], [-9.118, -1.393, 12.933], [-9.095, -6.131, 13.002], [-14.652, -5.945, 13.008], [-3.782, -1.259, 12.927], [-6.464, -0.78, 12.998], [-11.791, -0.893, 12.919], [-11.827, -5.553, 12.986], [-6.537, 3.709, 12.981], [-8.052, -4.651, 13.626], [-13.338, -4.57, 13.597], [-2.707, 0.033, 13.67], [-8.18, -0.027, 13.677], [-10.69, -2.206, 13.882], [-10.712, -6.994, 13.578], [-5.34, 2.392, 13.48], [-5.381, -2.147, 13.837], [-6.789, -3.389, 14.549], [-12.197, -3.222, 14.298], [-12.228, -7.87, 14.536], [-6.731, 1.952, 14.954], [-9.517, -3.724, 14.236], [-14.86, -3.714, 14.677], [-4.177, 1.134, 14.774], [-9.543, 1.134, 14.292], [-14.427, -2.146, 16.278], [-11.869, -3.03, 16.324], [-14.754, 0.594, 16.274], [-16.484, -3.946, 16.19], [-14.039, -4.868, 16.348], [-16.946, -1.167, 16.399], [-18.615, -5.906, 16.305], [-16.077, -6.843, 16.331], [-18.955, -3.059, 16.232], [-20.734, -7.704, 16.317], [-18.214, -8.703, 16.325], [-21.103, -5.016, 16.204], [-23.008, -9.421, 16.186], [-20.468, -10.394, 16.336], [-23.427, -6.743, 16.194], [-15.884, -2.517, 18.399], [-13.338, -3.412, 18.438], [-16.227, 0.27, 18.43], [-18.044, -4.33, 18.367], [-15.534, -5.268, 18.44], [-18.442, -1.622, 18.472], [-20.194, -6.182, 18.424], [-17.663, -7.093, 18.491], [-20.578, -3.45, 18.472], [-22.397, -8.006, 18.386], [-19.831, -8.913, 18.459], [-22.718, -5.292, 18.444], [-13.664, -0.657, 18.361], [-22.039, -10.75, 18.455], [-24.936, -7.104, 18.413], [-14.289, -2.189, 20.682], [-11.745, -3.106, 20.682], [-14.652, 0.561, 20.682], [-16.47, -4.022, 20.682], [-13.926, -4.939, 20.682], [-16.833, -1.272, 20.682], [-18.65, -5.856, 20.682], [-16.106, -6.772, 20.682], [-19.014, -3.106, 20.682], [-20.831, -7.689, 20.682], [-18.287, -8.606, 20.682], [-21.194, -4.939, 20.682], [-23.012, -9.522, 20.682], [-20.467, -10.439, 20.682], [-23.375, -6.772, 20.682], [-15.864, -2.494, 22.906], [-13.32, -3.411, 22.906], [-16.227, 0.256, 22.906], [-18.044, -4.328, 22.906], [-15.5, -5.244, 22.906], [-18.408, -1.578, 22.906], [-20.225, -6.161, 22.906], [-17.681, -7.078, 22.906], [-20.588, -3.411, 22.906], [-22.406, -7.994, 22.906], [-19.862, -8.911, 22.906], [-22.769, -5.244, 22.906], [-13.683, -0.661, 22.906], [-22.042, -10.744, 22.906], [-24.95, -7.078, 22.906]]}, "structure_relaxed_by_DFT": {"cell_angstrom": [[-5.452, 4.583, 0.0], [-10.903, -9.167, 0.0], [0.0, 0.0, 28.406]], "elements": ["O", "O", "O", "O", "O", "O", "O", "O", "Ti", "Ti", "Ti", "Ti", "Ti", "Ti", "Ti", "Ti", "O", "O", "O", "O", "O", "O", "O", "O", "O", "O", "O", "O", "O", "O", "O", "O", "Ti", "Ti", "Ti", "Ti", "Ti", "Ti", "Ti", "Ti", "O", "O", "O", "O", "O", "O", "O", "O", "O", "O", "O", "O", "O", "O", "O", "O", "Ti", "Ti", "Ti", "Ti", "Ti", "Ti", "Ti", "Ti", "O", "O", "O", "O", "O", "O", "O", "O", "O", "O", "O", "O", "O", "O", "O", "O", "Ti", "Ti", "Ti", "Ti", "Ti", "Ti", "Ti", "Ti", "O", "O", "O", "O", "O", "O", "O", "O", "Re", "Re", "Re", "Re", "Re", "Re", "Re", "Re", "Re", "Re", "Re", "Re", "Re", "Re", "Re", "Re", "Re", "Re", "Re", "Re", "Re", "Re", "Re", "Re", "Re", "Re", "Re", "Re", "Re", "Re", "Re", "Re", "Re", "Re", "Re", "Re", "Re", "Re", "Re", "Re", "Re", "Re", "Re", "Re", "Re", "Re", "Re", "Re", "Re", "Re", "Re", "Re", "Re", "Re", "Re", "Re", "Re", "Re", "Re", "Re"], "positions_angstrom": [[-9.826, -1.323, 5.5], [-9.826, -5.907, 5.5], [-4.374, 3.26, 5.5], [-4.374, -1.323, 5.5], [-7.1, -0.968, 5.5], [-7.1, -5.552, 5.5], [-12.551, -5.552, 5.5], [-1.648, -0.968, 5.5], [-8.551, -4.825, 6.308], [-14.002, -4.825, 6.308], [-3.099, -0.242, 6.308], [-8.551, -0.242, 6.308], [-5.825, -2.05, 6.308], [-11.277, -2.05, 6.308], [-11.277, -6.633, 6.308], [-5.825, 2.534, 6.308], [-7.477, -3.198, 6.947], [-12.928, -3.198, 6.947], [-2.025, 1.386, 6.947], [-7.477, 1.386, 6.947], [-10.203, -3.677, 6.947], [-10.203, -8.261, 6.947], [-4.751, 0.906, 6.947], [-4.751, -3.677, 6.947], [-5.959, -1.374, 7.987], [-11.411, -1.374, 7.987], [-11.411, -5.957, 7.987], [-5.959, 3.21, 7.987], [-8.685, -0.918, 7.987], [-8.685, -5.501, 7.987], [-14.137, -5.501, 7.987], [-3.234, -0.918, 7.987], [-10.287, -4.426, 8.648], [-15.739, -4.426, 8.648], [-4.836, 0.157, 8.648], [-10.287, 0.157, 8.648], [-7.561, -2.449, 8.649], [-13.013, -2.449, 8.649], [-13.013, -7.032, 8.649], [-7.561, 2.135, 8.649], [-9.074, -3.189, 9.462], [-14.526, -3.189, 9.462], [-3.622, 1.395, 9.462], [-9.074, 1.395, 9.462], [-6.348, -3.686, 9.462], [-11.8, -3.686, 9.462], [-11.8, -8.27, 9.462], [-6.348, 0.897, 9.462], [-7.544, -1.401, 10.443], [-7.527, -6.021, 10.421], [-12.98, -5.991, 10.41], [-2.116, -1.38, 10.418], [-10.248, -0.879, 10.425], [-10.245, -5.492, 10.433], [-4.838, 3.709, 10.444], [-4.843, -0.858, 10.42], [-6.306, -4.58, 11.283], [-11.715, -4.589, 11.212], [-1.083, -0.054, 11.181], [-6.416, -0.122, 11.185], [-9.173, -2.28, 11.198], [-9.008, -6.796, 11.17], [-3.616, 2.469, 11.149], [-3.729, -2.266, 11.249], [-10.651, -3.203, 11.905], [-10.616, -7.854, 11.983], [-5.194, 1.404, 11.958], [-5.251, -3.109, 11.929], [-7.923, -3.721, 11.936], [-13.364, -3.753, 11.927], [-2.474, 0.973, 11.989], [-7.936, 0.998, 12.02], [-9.099, -1.376, 12.898], [-9.09, -6.095, 12.951], [-14.656, -5.931, 12.981], [-3.759, -1.245, 12.884], [-6.448, -0.767, 12.98], [-11.772, -0.914, 12.901], [-11.813, -5.554, 12.972], [-6.528, 3.707, 12.957], [-7.979, -4.66, 13.632], [-13.311, -4.545, 13.61], [-2.719, 0.044, 13.731], [-8.158, -0.024, 13.651], [-10.613, -2.235, 13.889], [-10.697, -6.996, 13.554], [-5.35, 2.384, 13.453], [-5.32, -2.11, 13.84], [-6.779, -3.325, 14.46], [-12.171, -3.203, 14.253], [-12.214, -7.832, 14.476], [-6.75, 1.908, 14.905], [-9.496, -3.752, 14.185], [-14.828, -3.672, 14.629], [-4.198, 1.131, 14.705], [-9.556, 1.111, 14.257], [-14.442, -2.155, 16.21], [-11.872, -3.081, 16.292], [-14.768, 0.552, 16.223], [-16.516, -3.986, 16.152], [-14.079, -4.883, 16.341], [-16.937, -1.2, 16.379], [-18.652, -5.915, 16.231], [-16.084, -6.852, 16.307], [-18.958, -3.055, 16.202], [-20.772, -7.731, 16.3], [-18.25, -8.714, 16.326], [-21.138, -5.026, 16.159], [-23.026, -9.474, 16.216], [-20.451, -10.409, 16.322], [-23.464, -6.777, 16.138], [-15.895, -2.535, 18.355], [-13.357, -3.432, 18.371], [-16.256, 0.226, 18.398], [-18.075, -4.362, 18.324], [-15.565, -5.305, 18.404], [-18.471, -1.636, 18.419], [-20.236, -6.204, 18.364], [-17.702, -7.096, 18.397], [-20.62, -3.483, 18.368], [-22.43, -8.016, 18.329], [-19.874, -8.946, 18.418], [-22.755, -5.305, 18.369], [-13.701, -0.682, 18.351], [-22.085, -10.782, 18.381], [-24.986, -7.15, 18.36], [-14.326, -2.187, 20.645], [-11.782, -3.103, 20.645], [-14.689, 0.563, 20.645], [-16.507, -4.02, 20.645], [-13.962, -4.937, 20.645], [-16.87, -1.27, 20.645], [-18.687, -5.853, 20.645], [-16.143, -6.77, 20.645], [-19.051, -3.103, 20.645], [-20.868, -7.687, 20.645], [-18.324, -8.603, 20.645], [-21.231, -4.937, 20.645], [-23.048, -9.52, 20.645], [-20.504, -10.437, 20.645], [-23.412, -6.77, 20.645], [-15.901, -2.492, 22.87], [-13.357, -3.409, 22.87], [-16.264, 0.258, 22.87], [-18.081, -4.326, 22.87], [-15.537, -5.242, 22.87], [-18.445, -1.576, 22.87], [-20.262, -6.159, 22.87], [-17.718, -7.076, 22.87], [-20.626, -3.409, 22.87], [-22.443, -7.992, 22.87], [-19.899, -8.909, 22.87], [-22.806, -5.242, 22.87], [-13.72, -0.659, 22.87], [-22.079, -10.742, 22.87], [-24.987, -7.076, 22.87]]}, "notes_on_the_results": {"warnings": ["The ceramic's highest atom, from which the height is taken, is one O that stands 0.52 Å higher than the top of the bare face. It needn't have risen alone."]}, "run_times": ["search of a film's placings with PET-MAD (156 atoms): 196 s on 16 vCPUs (AMD EPYC).", "r²SCAN+rVV10 relaxation of a slab, 6 runs (60 to 156 atoms): 46 to 968 s each on 16 vCPUs (AMD EPYC).", "r²SCAN+rVV10 levels of a slab (156 atoms): 112 s on 16 vCPUs (AMD EPYC)."]}